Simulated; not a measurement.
{"material": "TiN(001) on Li₂O(111) (antifluorite structure)", "family": "metal films on oxides and halides", "design": {"metal": "TiN(001)", "substrate": "Li2O(111)"}, "interface": "TiN(001) on Li₂O(111) (antifluorite structure)", "metal_structure": "rock salt", "model": "A clean film on a clean face, at 0 K. It is strained to a common cell with at least six of its atoms to a layer, and never to a smaller one or a multiple of that, even where the two lattices match, so it usually meets the face at many different sites. The work of adhesion is the work to part them, or twice the metal's surface energy if that is less. The contact angle follows from it by the Young–Dupré equation.", "method": "r²SCAN+rVV10 with PAW at 450 eV, in the DFT code. The learned potential PET-MAD searched for the face's reconstruction and the film's placing, and DFT relaxed the lowest that it found, with the ceramic's lower half held and the film's outer layers rigid. There is no dipole correction. Each material's crystal and surface energy, and an insulator's band edges, were calculated once beforehand, and aren't among this design's timed runs.", "check_against_measurements": {"summary": "The work of adhesion was compared with published wetting, mostly read at second hand (Harding 1970, Ogino 1973, Li 1992, Gladkikh 2015, and others). Nearly all is of liquid drops, whose works were divided by 0.78, the median ratio of the liquids' measured tensions to the calculated surface energies. On 46 pairs, changes were 0.73 J/m² off, against 0.84 for predicting none, but changes of substrate alone were no better than predicting none, and Fe, Co and Ni on silica came out about 1 J/m² too low. So the least change is supported only for a change of metal. A single contact angle, fitted to all pairs, does better, at 0.60. Pairs that reacted in the laboratory were left out, though some are allowed here, such as Ti on MgO. The angle was not scored, and the height and the barrier are unchecked. Three pairs that were found later, on Y₂O₃ and BaTiO₃, were missed by 0.4 to 0.6 J/m², and leave those figures nearly as they are. Only 16 of the listed crystals were compared, so the rest are unchecked, as are films of Sb, Bi and compounds.", "properties": {"work of adhesion": {"bar": "missed, with an error in a change of 0.73 J/m² where at most 0.45 was allowed, and 73% of signs right where 80% were needed", "least_change_taken_as_resolved": "0.8 J/m²"}}, "failed": {"a work of adhesion's change between two substrates": "an error in a change of 0.68 J/m², against a bar of 0.45 and 0.60 for predicting no change"}}, "known_limit": "The work to part is the strained film's, while the metal's surface energy is the unstrained one. The contact angle, the cap on the work of adhesion and any interface energy therefore mix the two, and may be biased where the strain changes the film's area by over 5%, as it does in this cell. The size of that bias wasn't calculated.", "warnings": ["The film is perfectly ordered, and none of its elements is let gather at a face. Its contact angle is only formal."], "work_of_adhesion_J_per_m2": 0.81, "work_to_part_J_per_m2": 0.81, "work_to_part_before_sides_relax_J_per_m2": 0.99, "work_to_part_by_PET_MAD_J_per_m2": 0.55, "given_back_as_sides_relax_J_per_m2": {"film": 0.07, "ceramic": 0.1}, "contact_angle_degrees": 123, "metal_surface_energy_J_per_m2": 1.78, "ceramic_surface_energy_mean_of_both_faces_J_per_m2": 0.76, "first_layer_above_highest_ceramic_atom_angstrom": 2.1, "first_layer_to_nearest_ceramic_atom": {"N–Li": {"least_angstrom": 2.04, "mean_angstrom": 2.26, "film_atoms": 10, "film_atoms_near_the_least": 7, "near_means_within_angstrom": 0.35}, "N–O": {"least_angstrom": 3.04, "mean_angstrom": 3.09, "film_atoms": 10, "film_atoms_near_the_least": 10, "near_means_within_angstrom": 0.35}, "Ti–Li": {"least_angstrom": 2.65, "mean_angstrom": 2.71, "film_atoms": 10, "film_atoms_near_the_least": 10, "near_means_within_angstrom": 0.35}, "Ti–O": {"least_angstrom": 2.56, "mean_angstrom": 2.99, "film_atoms": 10, "film_atoms_near_the_least": 4, "near_means_within_angstrom": 0.35}}, "in_the_top_angstrom_of_a_cell_of_the_bare_face": "1 Li and 1 O", "area_angstrom2": 81.1, "film_principal_strains": [-0.0283, -0.0649], "angle_as_laid_between_film_shortest_in_plane_bond_and_face_shortest_repeat_degrees": 16.1, "k_mesh": [5, 2, 1], "electron_barrier_with_HSE06_edges_eV": 3.15, "ceramic_HSE06_gap_on_its_mesh_eV": 6.67, "barrier_range_over_the_middle_atoms_eV": 0.48, "barrier_definition": "The bulk's HSE06 conduction edge, lined up on the electrostatic potential at the slab's middle atoms, less the slab's r²SCAN+rVV10 Fermi level. The range is the span of those atoms' line-ups. That span is between single sites of a thin, relaxed slab, and isn't the mean's error. In 173 test designs the innermost atoms alone moved the mean by at most about 0.25 eV.", "bulk_HSE06_and_r2SCAN_edges_seconds_on_16_CPUs": 6, "structure_relaxed_by_PET_MAD": {"cell_angstrom": [[4.839, 2.794, 0.0], [-9.677, 11.174, 0.0], [0.0, 0.0, 28.998]], "elements": ["Li", "Li", "Li", "Li", "Li", "Li", "Li", "Li", "Li", "O", "O", "O", "O", "O", "O", "O", "O", "O", "Li", "Li", "Li", "Li", "Li", "Li", "Li", "Li", "Li", "Li", "Li", "Li", "Li", "Li", "Li", "Li", "Li", "Li", "O", "O", "O", "O", "O", "O", "O", "O", "O", "Li", "Li", "Li", "Li", "Li", "Li", "Li", "Li", "Li", "Li", "Li", "Li", "Li", "Li", "Li", "Li", "Li", "Li", "O", "O", "O", "O", "O", "O", "O", "O", "O", "Li", "Li", "Li", "Li", "Li", "Li", "Li", "Li", "Li", "Li", "Li", "Li", "Li", "Li", "Li", "Li", "Li", "Li", "O", "O", "O", "O", "O", "O", "O", "O", "O", "Li", "Li", "Li", "Li", "Li", "Li", "Li", "Li", "Li", "Ti", "Ti", "Ti", "Ti", "Ti", "Ti", "Ti", "Ti", "Ti", "Ti", "N", "N", "N", "N", "N", "N", "N", "N", "N", "N", "Ti", "Ti", "Ti", "Ti", "Ti", "Ti", "Ti", "Ti", "Ti", "Ti", "N", "N", "N", "N", "N", "N", "N", "N", "N", "N", "Ti", "Ti", "Ti", "Ti", "Ti", "Ti", "Ti", "Ti", "Ti", "Ti", "N", "N", "N", "N", "N", "N", "N", "N", "N", "N", "Ti", "Ti", "Ti", "Ti", "Ti", "Ti", "Ti", "Ti", "Ti", "Ti", "N", "N", "N", "N", "N", "N", "N", "N", "N", "N"], "positions_angstrom": [[-8.069, 10.239, 5.5], [-1.618, 10.239, 5.5], [-4.844, 10.239, 5.5], [-0.005, 7.446, 5.5], [-3.231, 7.446, 5.5], [1.608, 4.652, 5.5], [-1.618, 4.652, 5.5], [-6.456, 13.033, 5.5], [-0.005, 1.859, 5.5], [-4.842, 12.102, 6.133], [-3.229, 9.308, 6.133], [-6.455, 9.308, 6.133], [-1.616, 6.515, 6.133], [-4.842, 6.515, 6.133], [-0.004, 3.721, 6.133], [1.609, 6.515, 6.133], [-8.068, 12.102, 6.133], [3.222, 3.721, 6.133], [-6.456, 11.172, 6.797], [-4.843, 8.378, 6.797], [-3.23, 11.172, 6.797], [-3.23, 5.585, 6.797], [-1.618, 8.378, 6.797], [-1.618, 2.791, 6.797], [-0.005, 5.585, 6.797], [4.834, 2.791, 6.797], [1.608, 2.791, 6.797], [-4.839, 12.104, 8.118], [-3.226, 9.31, 8.118], [-6.452, 9.31, 8.118], [-1.613, 6.516, 8.118], [-4.839, 6.516, 8.118], [-0.0, 3.723, 8.118], [1.613, 6.516, 8.118], [-8.064, 12.104, 8.118], [3.226, 3.723, 8.118], [-6.45, 11.175, 8.782], [-4.837, 8.381, 8.782], [-3.224, 11.175, 8.782], [-3.224, 5.588, 8.782], [-1.611, 8.381, 8.782], [-1.611, 2.794, 8.782], [0.002, 5.588, 8.782], [-9.675, 11.175, 8.782], [1.615, 2.794, 8.782], [-8.064, 10.243, 9.442], [-6.451, 7.45, 9.442], [-4.839, 10.243, 9.442], [0.0, 7.45, 9.442], [-3.226, 7.45, 9.442], [1.613, 4.656, 9.442], [-1.613, 4.656, 9.442], [3.226, 1.862, 9.442], [0.0, 1.862, 9.442], [-6.493, 11.166, 10.738], [-4.868, 8.346, 10.738], [-3.19, 11.198, 10.727], [-3.214, 5.575, 10.748], [-1.58, 8.346, 10.734], [-1.61, 2.796, 10.747], [0.003, 5.588, 10.747], [-0.014, 0.041, 10.734], [1.608, 2.809, 10.749], [-8.083, 10.224, 11.438], [-6.475, 7.441, 11.434], [-4.816, 10.256, 11.497], [0.002, 7.451, 11.431], [-3.232, 7.478, 11.465], [1.627, 4.649, 11.439], [-1.61, 4.67, 11.439], [-6.432, 13.014, 11.466], [0.003, 1.861, 11.432], [-4.856, 12.099, 11.885], [-3.239, 9.302, 11.87], [-6.421, 9.328, 12.083], [-1.606, 6.515, 12.097], [-4.829, 6.501, 12.065], [0.004, 3.735, 12.078], [-3.213, 3.724, 12.078], [1.598, 0.94, 12.063], [3.229, 3.736, 12.095], [-8.049, 10.247, 13.355], [-1.597, 10.244, 13.347], [-4.832, 10.248, 13.616], [0.01, 7.47, 13.389], [-3.224, 7.358, 13.461], [1.6, 4.699, 13.404], [-1.579, 4.624, 13.407], [3.126, 1.919, 13.452], [0.029, 1.86, 13.394], [-4.866, 11.99, 14.704], [-3.33, 9.323, 14.702], [-6.475, 9.294, 13.995], [-1.636, 6.564, 14.124], [-4.875, 6.514, 14.003], [-0.009, 3.757, 14.07], [-3.2, 3.7, 14.064], [1.59, 0.896, 14.004], [3.255, 3.677, 14.12], [-6.613, 11.179, 14.725], [-4.93, 8.247, 14.717], [-3.02, 11.28, 14.931], [-3.102, 5.458, 14.774], [-1.501, 8.407, 14.857], [-1.513, 2.727, 14.772], [-0.003, 5.707, 14.781], [0.078, 0.065, 14.851], [1.561, 2.979, 14.795], [1.82, 5.702, 17.197], [0.375, 8.207, 17.24], [-1.067, 10.72, 17.259], [-2.515, 13.229, 17.259], [-3.971, 15.736, 17.238], [4.258, 7.066, 17.193], [2.808, 9.58, 17.176], [-3.47, 9.306, 16.705], [-4.944, 11.863, 16.713], [-6.405, 14.365, 17.181], [-0.099, 6.238, 16.967], [-1.547, 8.758, 16.973], [-3.004, 11.276, 16.968], [-4.456, 13.799, 16.972], [3.762, 5.137, 16.967], [2.306, 7.653, 16.969], [0.86, 10.167, 16.983], [-0.575, 12.677, 16.966], [-2.033, 15.177, 16.978], [1.353, 3.719, 16.968], [1.351, 3.729, 19.218], [-0.109, 6.245, 19.218], [-1.574, 8.767, 19.225], [-3.023, 11.266, 19.231], [-4.462, 13.771, 19.224], [3.764, 5.126, 19.218], [2.314, 7.648, 19.218], [0.868, 10.179, 19.226], [-0.567, 12.683, 19.231], [-2.018, 15.178, 19.224], [1.831, 5.688, 19.227], [0.378, 8.207, 19.241], [-1.072, 10.721, 19.244], [-2.518, 13.226, 19.244], [-3.97, 15.739, 19.24], [4.252, 7.082, 19.225], [2.798, 9.603, 19.217], [-3.489, 9.325, 19.171], [-4.936, 11.831, 19.166], [-6.39, 14.344, 19.219], [1.834, 5.689, 21.386], [0.382, 8.204, 21.386], [-1.07, 10.718, 21.386], [-2.521, 13.232, 21.386], [-3.973, 15.746, 21.386], [4.253, 7.086, 21.386], [2.801, 9.6, 21.386], [-3.489, 9.321, 21.386], [-4.94, 11.835, 21.386], [-6.392, 14.349, 21.386], [-0.102, 6.248, 21.386], [-1.553, 8.762, 21.386], [-3.005, 11.276, 21.386], [-4.456, 13.791, 21.386], [3.769, 5.131, 21.386], [2.318, 7.645, 21.386], [0.866, 10.159, 21.386], [-0.586, 12.673, 21.386], [-2.037, 15.188, 21.386], [1.35, 3.734, 21.386], [1.35, 3.734, 23.498], [-0.102, 6.248, 23.498], [-1.553, 8.762, 23.498], [-3.005, 11.276, 23.498], [-4.456, 13.791, 23.498], [3.769, 5.131, 23.498], [2.318, 7.645, 23.498], [0.866, 10.159, 23.498], [-0.586, 12.673, 23.498], [-2.037, 15.188, 23.498], [1.834, 5.689, 23.498], [0.382, 8.204, 23.498], [-1.07, 10.718, 23.498], [-2.521, 13.232, 23.498], [-3.973, 15.746, 23.498], [4.253, 7.086, 23.498], [2.801, 9.6, 23.498], [-3.489, 9.321, 23.498], [-4.94, 11.835, 23.498], [-6.392, 14.349, 23.498]]}, "structure_relaxed_by_DFT": {"cell_angstrom": [[4.839, 2.794, 0.0], [-9.677, 11.174, 0.0], [0.0, 0.0, 28.998]], "elements": ["Li", "Li", "Li", "Li", "Li", "Li", "Li", "Li", "Li", "O", "O", "O", "O", "O", "O", "O", "O", "O", "Li", "Li", "Li", "Li", "Li", "Li", "Li", "Li", "Li", "Li", "Li", "Li", "Li", "Li", "Li", "Li", "Li", "Li", "O", "O", "O", "O", "O", "O", "O", "O", "O", "Li", "Li", "Li", "Li", "Li", "Li", "Li", "Li", "Li", "Li", "Li", "Li", "Li", "Li", "Li", "Li", "Li", "Li", "O", "O", "O", "O", "O", "O", "O", "O", "O", "Li", "Li", "Li", "Li", "Li", "Li", "Li", "Li", "Li", "Li", "Li", "Li", "Li", "Li", "Li", "Li", "Li", "Li", "O", "O", "O", "O", "O", "O", "O", "O", "O", "Li", "Li", "Li", "Li", "Li", "Li", "Li", "Li", "Li", "Ti", "Ti", "Ti", "Ti", "Ti", "Ti", "Ti", "Ti", "Ti", "Ti", "N", "N", "N", "N", "N", "N", "N", "N", "N", "N", "Ti", "Ti", "Ti", "Ti", "Ti", "Ti", "Ti", "Ti", "Ti", "Ti", "N", "N", "N", "N", "N", "N", "N", "N", "N", "N", "Ti", "Ti", "Ti", "Ti", "Ti", "Ti", "Ti", "Ti", "Ti", "Ti", "N", "N", "N", "N", "N", "N", "N", "N", "N", "N", "Ti", "Ti", "Ti", "Ti", "Ti", "Ti", "Ti", "Ti", "Ti", "Ti", "N", "N", "N", "N", "N", "N", "N", "N", "N", "N"], "positions_angstrom": [[-8.069, 10.239, 5.5], [-1.618, 10.239, 5.5], [-4.844, 10.239, 5.5], [-0.005, 7.446, 5.5], [-3.231, 7.446, 5.5], [1.608, 4.652, 5.5], [-1.618, 4.652, 5.5], [-6.456, 13.033, 5.5], [-0.005, 1.859, 5.5], [-4.842, 12.102, 6.133], [-3.229, 9.308, 6.133], [-6.455, 9.308, 6.133], [-1.616, 6.515, 6.133], [-4.842, 6.515, 6.133], [-0.004, 3.721, 6.133], [1.609, 6.515, 6.133], [-8.068, 12.102, 6.133], [3.222, 3.721, 6.133], [-6.456, 11.172, 6.797], [-4.843, 8.378, 6.797], [-3.23, 11.172, 6.797], [-3.23, 5.585, 6.797], [-1.618, 8.378, 6.797], [-1.618, 2.791, 6.797], [-0.005, 5.585, 6.797], [4.834, 2.791, 6.797], [1.608, 2.791, 6.797], [-4.839, 12.104, 8.118], [-3.226, 9.31, 8.118], [-6.452, 9.31, 8.118], [-1.613, 6.516, 8.118], [-4.839, 6.516, 8.118], [-0.0, 3.723, 8.118], [1.613, 6.516, 8.118], [-8.064, 12.104, 8.118], [3.226, 3.723, 8.118], [-6.45, 11.175, 8.782], [-4.837, 8.381, 8.782], [-3.224, 11.175, 8.782], [-3.224, 5.588, 8.782], [-1.611, 8.381, 8.782], [-1.611, 2.794, 8.782], [0.002, 5.588, 8.782], [-9.675, 11.175, 8.782], [1.615, 2.794, 8.782], [-8.064, 10.243, 9.442], [-6.451, 7.45, 9.442], [-4.839, 10.243, 9.442], [0.0, 7.45, 9.442], [-3.226, 7.45, 9.442], [1.613, 4.656, 9.442], [-1.613, 4.656, 9.442], [3.226, 1.862, 9.442], [0.0, 1.862, 9.442], [-6.449, 11.176, 10.754], [-4.837, 8.38, 10.754], [-3.227, 11.174, 10.756], [-3.221, 5.588, 10.752], [-1.614, 8.382, 10.753], [-1.609, 2.791, 10.748], [-0.001, 5.592, 10.749], [0.002, -0.004, 10.752], [1.616, 2.797, 10.75], [-8.074, 10.238, 11.413], [-6.462, 7.442, 11.415], [-4.825, 10.249, 11.451], [0.002, 7.445, 11.408], [-3.222, 7.465, 11.434], [1.623, 4.65, 11.412], [-1.612, 4.667, 11.413], [-6.436, 13.032, 11.431], [-0.002, 1.866, 11.407], [-4.85, 12.092, 12.091], [-3.243, 9.306, 12.086], [-6.437, 9.319, 12.056], [-1.616, 6.526, 12.076], [-4.828, 6.52, 12.054], [0.003, 3.734, 12.056], [-3.216, 3.722, 12.055], [1.62, 0.94, 12.051], [3.231, 3.718, 12.073], [-8.054, 10.236, 13.355], [-1.618, 10.252, 13.36], [-4.833, 10.246, 13.489], [0.002, 7.48, 13.365], [-3.204, 7.411, 13.449], [1.605, 4.695, 13.38], [-1.582, 4.627, 13.381], [3.207, 1.9, 13.439], [0.028, 1.847, 13.364], [-4.835, 12.074, 14.21], [-3.252, 9.329, 14.234], [-6.46, 9.308, 13.966], [-1.634, 6.566, 14.097], [-4.829, 6.486, 13.976], [-0.024, 3.781, 14.022], [-3.189, 3.674, 14.018], [1.591, 0.96, 13.977], [3.258, 3.681, 14.09], [-6.495, 11.237, 14.61], [-4.814, 8.317, 14.608], [-3.135, 11.226, 14.734], [-3.103, 5.466, 14.67], [-1.568, 8.473, 14.718], [-1.492, 2.713, 14.684], [-0.005, 5.726, 14.684], [0.105, -0.012, 14.714], [1.574, 2.954, 14.666], [1.83, 5.727, 16.924], [0.378, 8.239, 16.968], [-1.068, 10.741, 16.989], [-2.51, 13.24, 16.989], [-3.954, 15.743, 16.965], [4.273, 7.082, 16.921], [2.82, 9.603, 16.876], [-3.473, 9.334, 16.786], [-4.934, 11.862, 16.794], [-6.391, 14.383, 16.879], [-0.088, 6.258, 16.756], [-1.538, 8.777, 16.764], [-2.992, 11.298, 16.763], [-4.447, 13.815, 16.762], [3.774, 5.156, 16.755], [2.318, 7.672, 16.747], [0.867, 10.181, 16.755], [-0.579, 12.69, 16.76], [-2.027, 15.195, 16.755], [1.363, 3.74, 16.748], [1.362, 3.751, 18.948], [-0.095, 6.264, 18.952], [-1.553, 8.778, 18.955], [-3.005, 11.288, 18.955], [-4.453, 13.802, 18.955], [3.776, 5.147, 18.95], [2.328, 7.665, 18.947], [0.881, 10.186, 18.947], [-0.565, 12.697, 18.947], [-2.019, 15.206, 18.948], [1.842, 5.708, 18.991], [0.39, 8.225, 19.007], [-1.061, 10.738, 19.014], [-2.51, 13.248, 19.014], [-3.961, 15.761, 19.006], [4.263, 7.102, 18.99], [2.81, 9.618, 18.976], [-3.48, 9.339, 18.953], [-4.931, 11.853, 18.96], [-6.383, 14.367, 18.976], [1.844, 5.707, 21.154], [0.392, 8.222, 21.154], [-1.06, 10.736, 21.154], [-2.511, 13.25, 21.154], [-3.963, 15.764, 21.154], [4.263, 7.104, 21.154], [2.811, 9.618, 21.154], [-3.479, 9.339, 21.154], [-4.93, 11.853, 21.154], [-6.382, 14.367, 21.154], [-0.092, 6.266, 21.154], [-1.543, 8.78, 21.154], [-2.995, 11.294, 21.154], [-4.447, 13.809, 21.154], [3.779, 5.149, 21.154], [2.328, 7.663, 21.154], [0.876, 10.177, 21.154], [-0.576, 12.691, 21.154], [-2.027, 15.206, 21.154], [1.36, 3.752, 21.154], [1.36, 3.752, 23.267], [-0.092, 6.266, 23.267], [-1.543, 8.78, 23.267], [-2.995, 11.294, 23.267], [-4.447, 13.809, 23.267], [3.779, 5.149, 23.267], [2.328, 7.663, 23.267], [0.876, 10.177, 23.267], [-0.576, 12.691, 23.267], [-2.027, 15.206, 23.267], [1.844, 5.707, 23.267], [0.392, 8.222, 23.267], [-1.06, 10.736, 23.267], [-2.511, 13.25, 23.267], [-3.963, 15.764, 23.267], [4.263, 7.104, 23.267], [2.811, 9.618, 23.267], [-3.479, 9.339, 23.267], [-4.93, 11.853, 23.267], [-6.382, 14.367, 23.267]]}, "run_times": ["search of a film's placings with PET-MAD (188 atoms): 503 s on 16 vCPUs (AMD EPYC).", "r²SCAN+rVV10 relaxation of a slab, 5 runs (80 to 188 atoms): 57 to 1,386 s each on 16 vCPUs (AMD EPYC, Intel Xeon).", "r²SCAN+rVV10 levels of a slab (188 atoms): 256 s on 16 vCPUs (Intel Xeon)."]}